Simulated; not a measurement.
{"formula": "La4P2SeBr", "space_group": "P2/m", "property": "orbital make-up of the electronic states", "method": {"name": "r²SCAN+rVV10, with Löwdin's projections of the states", "program": "our DFT code", "known_error": "In our tests on 61 crystals, our DFT code and VASP agreed within 0.05 eV on a centre and 1 point on a share nine times in ten, but another choice of orbitals often changes a share by 10 to 60% of itself, and typically moves a centre by 0.1 eV, or by 0.3 for an early metal's d and 0.7 for a metal's p."}, "notes": ["Our DFT code projects the states on free atoms' orbitals, made orthogonal by Löwdin's method, and our own script averages over energy, so counts and shares are approximate.", "A shell's centre is the mean energy of the middle 80% of its filled states, over all its element's atoms, and its marks are the means around their 10% and 90% points. Its count includes its share of the bonds, so a formally empty shell has one too.", "Energies are from the Fermi level, and states are counted down to −12 eV, or −17 for La 5d, P 3p, Se 4p and Br 4p. A shell may have gaps between its marks, so its centre is a mean and needn't be a level. Weight in a distant band can pull a mark far out, and the centre too.", "Densities of states are of both spins, and are converged to about 5%, except beside narrow peaks and in dips. Those at the Fermi level are averaged over about 0.1 eV, so beside a steep edge they take in its tail.", "The rest of the states lies in shells that aren't named, such as most elements' outer s, or in no orbital, as between the atoms. Most metals' empty p shells aren't projected on, so their neighbours' counts and shares take in part of that weight.", "The d shell of La is wide enough to take in part of the neighbours' states, so its weight in the filled states and at the Fermi level can be too high.", "The f shell of La is empty in the free atom, so its count is mixed in from other states, and its weight in the filled states and at the Fermi level depends much on the projection.", "These states are calculated without spin–orbit coupling, which would split Br 4p and Se 4p."], "structure": {"cell": {"a": 7.367, "b": 4.251, "c": 7.582, "beta": 108.92}, "sites": [["La", "2m", 0.2508, 0, 0.7748], ["La", "2n", 0.2325, 0.5, 0.2192], ["P", "1a", 0, 0, 0], ["P", "1e", 0.5, 0.5, 0], ["Se", "1f", 0, 0.5, 0.5], ["Br", "1g", 0.5, 0, 0.5]], "relaxed_in": "r²SCAN+rVV10", "starting_structure": "a calculated one from the Alexandria database"}, "values": {"filled_shells": {"La 5d": {"electrons_per_atom": 2.1, "centre_eV": -2.88, "lower_mark_eV": null, "upper_mark_eV": -0.3}, "La 4f": {"electrons_per_atom": 0.2, "centre_eV": -2.33, "lower_mark_eV": -5.8, "upper_mark_eV": -0.2}, "P 3p": {"electrons_per_atom": 3.7, "centre_eV": -2.82, "lower_mark_eV": -3.4, "upper_mark_eV": -2.5}, "Se 4p": {"electrons_per_atom": 4.6, "centre_eV": -4.12, "lower_mark_eV": -4.5, "upper_mark_eV": -3.0}, "Br 4p": {"electrons_per_atom": 5.2, "centre_eV": -6.44, "lower_mark_eV": -6.7, "upper_mark_eV": -5.8}}, "states_at_the_fermi_level_per_eV_per_atom": 0.43, "mean_states_per_eV_per_atom_in_ranges_from_the_fermi_level": {"−1.5 to 0 eV": 0.25, "−0.3 to 0 eV": 0.38, "0 to 0.3 eV": 0.44, "0 to 1.5 eV": 0.8}, "shares_at_the_fermi_level_percent": {"La 5d": 77, "La 4f": 13, "P 3p": 3, "Se 4p": 2, "Br 4p": 1, "the rest": 5}, "states_at_the_fermi_level_per_eV_per_atom_of_its_element": {"La 5d": 0.65, "La 4f": 0.11, "P 3p": 0.049, "Se 4p": 0.062, "Br 4p": 0.041}}, "ground_state": {"method": "r²SCAN+rVV10", "program": "our DFT code", "energy_above_hull_meV_per_atom": 0, "magnetic_order": "none"}, "notes_on_the_results": {"notes": ["Part of La 5d lies far down, among the s bands, which pull its lower mark down to −8.2 eV, so that isn't given as a value.", "Within 1.5 eV of the Fermi level the density of states, per eV and atom and averaged over about 0.1 eV, is highest (2.14) at the upper end of that range. Unaveraged, it is under 0.002, as in a gap or a very light band, from about −2.08 to −1.48 eV."]}, "run_times": {"this_property": ["Our DFT code, r²SCAN+rVV10 single point with density of states (8 atoms, 200 k-points, 1,440-point k-mesh for the density of states): 46 s on 16 vCPUs (Intel Xeon)."]}}